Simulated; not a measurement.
{"formula": "Rb2SiP4O13", "space_group": "P-1", "property": "spin–orbit splittings at the band edges", "method": {"name": "r²SCAN with spin–orbit coupling", "program": "dft", "known_error": "In our tests on 11 semiconductors with no atom heavier than tellurium, r²SCAN's split-off energies were typically 5% under the measured ones (in Carrier and Wei, arXiv:cond-mat/0403409), while its gaps are usually too narrow, and its spin splittings have had only one test against measurement (Sakano et al., arXiv:1205.3005)."}, "notes": ["The bands, and so the gap, were made self-consistent with spin–orbit coupling, with no atom moved.", "The crystal has an inversion, which with time reversal keeps every level twofold, so no band's spins are split.", "Coordinates of k are in the reciprocal axes of the conventional cell.", "The remaining notes are on the crystal's structure and ground state.", "The gap in r²SCAN is typically 20 to 30% too narrow, by our tests."], "values": {"r²SCAN_gap_without_the_coupling_eV": 6.19, "r²SCAN_gap_with_the_coupling_eV": 6.19, "valence_top_at": "zone-boundary point k = (0, 0.5, 0)", "conduction_bottom_at": "Γ", "valence_spin_splitting_meV": 0, "valence_spin_splitting_coefficient_α_eV_Å": 0, "conduction_spin_splitting_meV": 0, "conduction_spin_splitting_coefficient_α_eV_Å": 0}, "structure": {"cell": {"a": 4.865, "b": 7.73, "c": 15.182, "alpha": 84.41, "beta": 83.92, "gamma": 81.97}, "sites": [["Rb", "2i", 0.172, 0.2464, 0.4884], ["Rb", "2i", 0.226, 0.1883, 0.9704], ["Si", "2i", 0.0469, 0.4343, 0.2412], ["P", "2i", 0.1745, 0.9108, 0.6924], ["P", "2i", 0.1826, 0.8131, 0.2118], ["P", "2i", 0.3945, 0.7188, 0.8501], ["P", "2i", 0.4851, 0.5839, 0.3368], ["O", "2i", 0.0141, 0.1016, 0.7081], ["O", "2i", 0.0408, 0.2166, 0.2899], ["O", "2i", 0.0536, 0.653, 0.1933], ["O", "2i", 0.2036, 0.4871, 0.6715], ["O", "2i", 0.2196, 0.5812, 0.8266], ["O", "2i", 0.2303, 0.937, 0.134], ["O", "2i", 0.2965, 0.3582, 0.1555], ["O", "2i", 0.3029, 0.7934, 0.936], ["O", "2i", 0.3138, 0.448, 0.3096], ["O", "2i", 0.3214, 0.922, 0.6027], ["O", "2i", 0.3721, 0.8739, 0.77], ["O", "2i", 0.3846, 0.6497, 0.424], ["O", "2i", 0.4584, 0.7433, 0.2578]], "relaxed_in": "r²SCAN", "starting_structure": "a measured one from the Crystallography Open Database"}, "ground_state": {"method": "r²SCAN", "program": "dft", "energy_above_hull_meV_per_atom": 0, "magnetic_order": "none"}, "notes_on_the_results": {"notes": ["Without the coupling, neither edge is a threefold level that lies clear of the other bands, so no split-off energy is given."]}, "run_times": {"this_property": ["r²SCAN+SOC single point with band energies (40 atoms, 20 k-points, with a search for the band edges over many further k-points): 43 s on 16 vCPUs (AMD EPYC)."]}}